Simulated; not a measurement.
{"material": "amorphous SiO₂/largely crystalline HfO₂ with an oxide layer of 75% Sr and 25% Ho", "family": "dipole layers between amorphous silica and largely crystalline hafnia", "design": {"dopant": "Sr", "codopant": "Ho", "share": 25}, "added_cations_1e14_per_cm2": {"Ho": 1.81, "Sr": 5.44}, "method": "Learned potentials made this structure. NEP89 quenched the two films, and PET-MAD relaxed them, and then, with every mass set to 25 u, melted the middle of the stack at 5000 K, held it at 3200 K for 4.5 ps, cooled it to 1400 K in 9 ps and then to 100 K, and relaxed it. r²SCAN in our DFT code at 500 eV (PAW, Γ point, dipole correction) then relaxed it for up to 12 steps, towards 0.12 eV/Å. Atoms tagged 0 stayed where the potentials put them, and those tagged 2 moved as one body. The undoped stacks' and crystalline oxides' values were calculated beforehand in our DFT code, with the same PAW files. A threshold shift is the vacuum step of a blank, which is the same stack with a layer of HfO₂, less this stack's. The learned potential is poor for open 4f shells, so it melted Y in place of Ho, and only the DFT relaxation tells the two apart. There Ho is trivalent, with its 4f electrons held in the core, so their levels are left out of the gap.", "check_against_measurements": "This method missed its check: for six elements, differences between mean shifts were 0.32 V off, where 0.25 was allowed and predicting no change gives 0.44. That supports a large change's direction, and not its size. The other quantities are unchecked. No measured shift was compared for Ho. Measured with Sr alone, in other stacks: the most negative of five caps of unknown dose (Kirsch et al., Applied Physics Letters, 2008), whose shifts were 0.25 to 0.6 V in size (Sivasubramani et al., VLSI Symposium 2007).", "limits": "There is no silicon channel, gate metal or fixed charge, and the layer was put at the interface by hand. The potentials have no explicit long-range electrostatics. PET-MAD's energies favour large dipoles more than r²SCAN's do, so it probably exaggerates differences between layers. The slab's free faces can set its gap. The melt's height is fixed by an assumed volume for each oxide, which the added thickness mostly repeats.", "note": "This is one small glass. Its step scatters from glass to glass by 0.6 to 1.2 V, depending on the layer, so only the mean of many is a prediction. A state's shares are as our DFT code divides it among the atoms, and another division would give other shares.", "caution": "Some of these results are doubtful; see the notes after them.", "zero_of_the_shifts": "The blank only adds HfO₂ to HfO₂, which should shift nothing, yet its vacuum step lies 0.26 ± 0.05 V from that of the stack with no layer, for an unknown cause. So the zero of these shifts is unsure by about that much, and those from the blank were mostly more negative than the measured ones.", "threshold_shift_of_all_cells_V": {"mean": -0.954, "standard_error": 0.081, "cells": 128, "mean_from_the_stack_with_no_layer": -0.689}, "r2SCAN": {"vacuum_step_hafnia_less_silica_eV": -1.746, "slab_gap_eV": 4.106, "highest_filled_state_shares": {"Si": 0.04, "O": 0.95, "Hf": 0.0, "Sr": 0.0, "Ho": 0.01}, "lowest_empty_state_shares": {"Si": 0.0, "O": 0.39, "Hf": 0.6, "Sr": 0.0, "Ho": 0.0}, "threshold_shift_V": 0.48, "largest_force_left_eV_per_angstrom": 0.288, "dopants": {"Ho": {"effective_coordination_number": 3.65, "oxygen_bond_angstrom": 2.161, "share_of_its_oxygens_on_Si": 0.9, "share_of_its_oxygens_on_Hf": 0.1}, "Sr": {"effective_coordination_number": 5.25, "oxygen_bond_angstrom": 2.538, "share_of_its_oxygens_on_Si": 0.5, "share_of_its_oxygens_on_Hf": 0.55}}, "Si_O_Si_bridges": 42, "oxygens_on_one_Si": 12, "O_O_bonds": 0}, "structure_from_the_learned_potentials": {"cell_angstrom": [10.5, 10.5, 29.0], "elements": "Si O Si O O O O O O Si O O Si O O O Si O O O Si O O O Si O O O O O Si O Si Si Si Si Si Si O O O O O Si Si O O O Si O O Si O Si Si O O Si O Si O O O O Si O O O O O Si O O O O Hf O O O O Hf O O Hf O Hf Hf O O O O O Hf O Hf O Hf O Hf Hf Hf O Hf O Hf O Hf O Hf O O Hf O O Hf O Hf O O O O O O Hf Hf Hf Hf O O O O Hf O O O O O O O O O Hf O O Sr O O O O Sr Ho O O Sr Sr O Ho O Sr O Sr", "tags": "11010110011110111000000011111010111100011100100100101001100110111001000112222112122212121111211211121212221122211211221112111221122222221111221211111111111111111", "positions_angstrom": [[7.912, 6.77, 13.459], [8.966, 1.949, 12.857], [9.562, 9.841, 6.454], [10.498, 8.569, 12.09], [8.583, 8.67, 5.846], [0.548, 7.617, 16.525], [3.563, 2.329, 11.407], [3.155, 3.699, 8.01], [9.185, 4.072, 5.75], [2.918, 5.928, 11.365], [2.712, 0.637, 9.65], [9.516, 0.213, 10.806], [7.469, 7.572, 9.661], [2.905, 9.26, 7.742], [3.578, 8.819, 10.235], [3.935, 2.468, 16.386], [2.498, 9.583, 9.31], [1.441, 1.63, 7.445], [7.373, 2.01, 5.929], [2.531, 6.176, 7.459], [7.741, 3.559, 6.381], [5.068, 5.57, 7.739], [2.299, 7.861, 5.519], [6.284, 1.317, 8.201], [2.214, 1.754, 10.702], [1.44, 2.876, 9.778], [8.881, 8.298, 10.079], [1.3, 3.164, 15.98], [7.161, 0.257, 12.001], [8.574, 0.166, 7.471], [6.602, 9.651, 13.086], [7.752, 3.458, 8.036], [4.74, 8.318, 11.231], [6.813, 2.606, 9.084], [2.91, 3.404, 15.544], [8.422, 1.166, 11.52], [7.122, 0.737, 6.944], [2.515, 6.272, 5.842], [0.587, 4.054, 7.465], [4.026, 7.0, 11.905], [3.512, 4.876, 15.512], [3.356, 5.593, 9.854], [2.121, 0.061, 5.541], [1.067, 1.28, 5.876], [0.21, 6.986, 12.5], [4.037, 5.784, 5.365], [10.129, 0.573, 5.542], [0.956, 9.186, 9.722], [3.575, 5.255, 8.294], [0.416, 9.106, 6.966], [5.733, 3.518, 9.794], [7.108, 8.424, 6.545], [1.35, 6.374, 11.486], [5.492, 5.781, 6.179], [1.964, 9.177, 6.416], [5.111, 9.232, 12.532], [6.601, 10.318, 14.527], [1.657, 3.068, 8.181], [7.347, 8.009, 8.105], [3.843, 3.264, 12.678], [7.492, 6.024, 10.031], [6.373, 9.893, 6.386], [6.124, 8.155, 10.423], [3.114, 4.688, 12.375], [10.094, 9.207, 10.628], [0.985, 2.749, 5.167], [1.237, 5.369, 5.294], [7.833, 2.28, 10.427], [6.233, 7.219, 5.913], [6.572, 4.59, 5.853], [0.334, 4.105, 5.864], [7.622, 8.35, 13.078], [7.655, 4.286, 19.648], [2.403, 8.2, 22.012], [0.64, 3.266, 23.828], [4.152, 7.086, 22.299], [5.898, 5.68, 21.813], [0.63, 1.67, 20.043], [4.148, 1.571, 20.139], [7.656, 0.459, 23.764], [5.941, 0.202, 19.691], [4.148, 3.27, 23.826], [0.647, 0.457, 23.77], [4.146, 1.835, 22.301], [9.326, 9.261, 18.088], [0.652, 7.083, 22.306], [9.291, 5.502, 19.714], [7.644, 3.269, 23.823], [5.721, 4.094, 18.023], [0.653, 6.923, 14.018], [0.59, 9.568, 19.93], [9.204, 6.281, 12.505], [9.394, 4.419, 23.401], [9.134, 6.712, 18.166], [5.886, 5.426, 19.646], [2.39, 0.423, 21.816], [9.376, 0.241, 19.641], [2.57, 6.731, 18.143], [7.549, 2.835, 18.194], [2.394, 4.418, 23.401], [2.385, 0.094, 19.709], [5.896, 2.951, 22.006], [0.678, 8.043, 18.395], [4.145, 5.71, 23.767], [0.642, 1.833, 22.299], [4.158, 8.518, 23.827], [7.643, 8.157, 18.62], [0.664, 6.564, 20.036], [5.897, 4.42, 23.395], [7.652, 8.519, 23.825], [5.903, 8.203, 22.004], [4.236, 8.139, 18.256], [10.101, 4.202, 18.446], [9.395, 5.679, 21.82], [2.595, 5.526, 19.705], [7.82, 3.539, 16.344], [9.405, 9.671, 23.396], [9.406, 8.201, 22.012], [5.982, 6.773, 18.101], [2.427, 1.35, 18.121], [7.696, 9.542, 20.073], [0.657, 8.516, 23.833], [4.17, 9.575, 19.809], [4.14, 2.81, 18.497], [0.729, 2.571, 18.134], [7.647, 1.835, 22.295], [5.905, 9.668, 23.396], [7.602, 6.812, 20.2], [5.926, 1.572, 18.166], [5.9, 0.426, 21.813], [7.643, 5.711, 23.773], [7.652, 7.086, 22.3], [4.149, 0.459, 23.769], [2.393, 2.947, 22.016], [9.401, 0.426, 21.809], [2.388, 5.675, 21.817], [8.221, 6.753, 15.058], [4.229, 4.286, 20.001], [4.219, 6.817, 20.13], [6.054, 9.318, 18.16], [0.646, 5.708, 23.778], [2.404, 9.668, 23.401], [7.68, 1.57, 20.104], [9.394, 2.953, 22.007], [3.114, 0.069, 16.033], [4.162, 8.391, 16.332], [6.721, 5.739, 13.186], [1.292, 1.254, 11.893], [5.404, 3.33, 13.016], [9.883, 5.434, 16.148], [0.636, 1.796, 13.769], [2.324, 9.247, 18.122], [0.926, 0.151, 14.927], [2.578, 7.003, 15.342], [9.734, 8.951, 15.073], [2.901, 2.717, 13.987], [6.843, 4.512, 11.333], [2.272, 3.884, 18.557], [6.934, 2.109, 14.486], [9.361, 1.606, 18.03], [6.032, 5.422, 15.885]]}, "structure_after_r2SCAN": {"cell_angstrom": [10.5, 10.5, 29.0], "elements": "Si O Si O O O O O O Si O O Si O O O Si O O O Si O O O Si O O O O O Si O Si Si Si Si Si Si O O O O O Si Si O O O Si O O Si O Si Si O O Si O Si O O O O Si O O O O O Si O O O O Hf O O O O Hf O O Hf O Hf Hf O O O O O Hf O Hf O Hf O Hf Hf Hf O Hf O Hf O Hf O Hf O O Hf O O Hf O Hf O O O O O O Hf Hf Hf Hf O O O O Hf O O O O O O O O O Hf O O Sr O O O O Sr Ho O O Sr Sr O Ho O Sr O Sr", "tags": "11010110011110111000000011111010111100011100100100101001100110111001000112222112122212121111211211121212221122211211221112111221122222221111221211111111111111111", "positions_angstrom": [[8.041, 6.93, 13.368], [9.127, 1.975, 12.852], [9.562, 9.841, 6.454], [10.637, 8.484, 12.098], [8.583, 8.67, 5.846], [1.324, 7.678, 16.023], [3.711, 2.39, 11.167], [3.155, 3.699, 8.01], [9.185, 4.072, 5.75], [2.925, 5.93, 11.277], [2.726, 0.641, 9.597], [9.605, 0.17, 10.911], [7.518, 7.559, 9.644], [2.905, 9.26, 7.742], [3.634, 8.834, 10.172], [4.58, 2.534, 15.951], [2.513, 9.588, 9.292], [1.441, 1.63, 7.445], [7.373, 2.01, 5.929], [2.531, 6.176, 7.459], [7.741, 3.559, 6.381], [5.068, 5.57, 7.739], [2.299, 7.861, 5.519], [6.284, 1.317, 8.201], [2.298, 1.782, 10.645], [1.442, 2.886, 9.774], [8.904, 8.318, 10.106], [1.81, 3.101, 15.728], [7.208, 0.367, 12.051], [8.574, 0.166, 7.471], [6.562, 9.755, 13.067], [7.752, 3.458, 8.036], [4.752, 8.314, 11.188], [6.869, 2.587, 9.102], [3.388, 3.395, 15.243], [8.53, 1.193, 11.549], [7.122, 0.737, 6.944], [2.515, 6.272, 5.842], [0.587, 4.054, 7.465], [3.909, 7.084, 11.926], [3.834, 4.912, 15.204], [3.506, 5.647, 9.83], [2.121, 0.061, 5.541], [1.067, 1.28, 5.876], [0.292, 6.851, 12.334], [4.037, 5.784, 5.365], [10.129, 0.573, 5.542], [0.989, 9.169, 9.726], [3.575, 5.255, 8.294], [0.416, 9.106, 6.966], [5.884, 3.551, 9.877], [7.108, 8.424, 6.545], [1.343, 6.297, 11.2], [5.492, 5.781, 6.179], [1.964, 9.177, 6.416], [5.11, 9.26, 12.465], [6.276, 10.474, 14.451], [1.657, 3.068, 8.181], [7.347, 8.009, 8.105], [4.056, 3.305, 12.429], [7.61, 6.01, 9.951], [6.373, 9.893, 6.386], [6.152, 8.057, 10.448], [3.193, 4.694, 12.268], [10.154, 9.174, 10.661], [0.985, 2.749, 5.167], [1.237, 5.369, 5.294], [7.967, 2.244, 10.389], [6.233, 7.219, 5.913], [6.572, 4.59, 5.853], [0.334, 4.105, 5.864], [7.655, 8.517, 13.102], [8.377, 4.244, 19.229], [3.148, 8.101, 21.576], [1.384, 3.168, 23.392], [4.896, 6.988, 21.863], [6.642, 5.581, 21.378], [1.367, 1.554, 19.641], [4.893, 1.493, 19.704], [8.401, 0.361, 23.328], [6.654, 0.138, 19.233], [4.892, 3.172, 23.39], [1.391, 0.359, 23.334], [4.89, 1.737, 21.865], [9.973, 9.252, 17.57], [1.396, 6.985, 21.87], [10.027, 5.472, 19.292], [8.388, 3.171, 23.388], [6.417, 4.056, 17.585], [0.883, 6.472, 13.746], [1.323, 9.465, 19.398], [9.221, 6.345, 12.325], [10.139, 4.32, 22.965], [9.944, 6.712, 17.754], [6.618, 5.352, 19.23], [3.135, 0.324, 21.38], [10.096, 0.144, 19.186], [3.222, 6.69, 17.789], [8.297, 2.789, 17.798], [3.138, 4.32, 22.965], [3.123, 0.025, 19.251], [6.64, 2.852, 21.57], [1.471, 7.942, 17.912], [4.889, 5.612, 23.331], [1.386, 1.734, 21.863], [4.903, 8.42, 23.392], [8.351, 8.1, 18.16], [1.395, 6.477, 19.647], [6.641, 4.322, 22.959], [8.396, 8.42, 23.389], [6.647, 8.104, 21.568], [4.933, 8.048, 17.832], [10.779, 4.121, 18.069], [10.139, 5.58, 21.384], [3.307, 5.448, 19.308], [8.587, 3.435, 15.962], [10.149, 9.573, 22.961], [10.15, 8.102, 21.576], [6.709, 6.727, 17.732], [3.164, 1.303, 17.687], [8.408, 9.465, 19.616], [1.401, 8.417, 23.397], [4.899, 9.501, 19.395], [4.85, 2.762, 18.089], [1.422, 2.506, 17.758], [8.392, 1.736, 21.859], [6.649, 9.57, 22.96], [8.349, 6.755, 19.762], [6.649, 1.532, 17.705], [6.644, 0.328, 21.378], [8.387, 5.613, 23.337], [8.396, 6.987, 21.864], [4.893, 0.361, 23.333], [3.138, 2.848, 21.58], [10.145, 0.327, 21.373], [3.133, 5.576, 21.382], [8.555, 6.869, 14.904], [4.959, 4.211, 19.59], [4.943, 6.741, 19.69], [6.741, 9.266, 17.693], [1.39, 5.609, 23.342], [3.148, 9.57, 22.965], [8.403, 1.491, 19.67], [10.138, 2.855, 21.571], [3.855, -0.039, 15.52], [4.881, 7.978, 15.875], [6.821, 5.919, 13.105], [1.46, 1.29, 11.889], [5.611, 3.456, 12.771], [10.369, 5.368, 15.713], [0.902, 1.877, 13.77], [3.124, 9.208, 17.635], [1.419, 0.181, 14.726], [3.128, 7.034, 14.522], [10.246, 9.017, 14.966], [3.244, 2.659, 13.742], [7.115, 4.526, 11.32], [2.97, 3.812, 18.19], [6.988, 2.212, 14.468], [10.08, 1.533, 17.63], [6.249, 5.675, 15.582]]}, "notes_on_the_results": {"known_limit": "Where our DFT code holds a lanthanide's 4f shell in the core, it uses pslibrary's PAW files with an added f projector. That projector was set by agreement with VASP, so a repeat in VASP isn't wholly independent. "}, "run_times": ["melt and quench of 2 cells with the learned potential PET-MAD, 64 runs (161 atoms): 2,515 to 6,656 s each on 4 vCPUs (AMD EPYC, Intel Xeon).", "r²SCAN relaxation in our DFT code, 128 runs (161 atoms): 128 to 1,848 s each on 16 vCPUs (AMD EPYC, Intel Xeon).", "HSE06 single point in our DFT code, 4 runs (161 atoms): 502 to 836 s each on 16 vCPUs (AMD EPYC, Intel Xeon)."]}